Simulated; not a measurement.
{"formula": "VMoPt4", "space_group": "Pmmm", "property": "relaxed structure and formation energy", "method": {"name": "r²SCAN", "program": "our DFT code", "known_error": "On magnetic metals in our tests, it missed measured formation enthalpies by 0.08 eV per atom and volumes by 2% on average. Its competing phases and elements may have used any of our builds. Put on one zero, their energies agreed within 0.13 meV per atom in nine of ten, but about one magnetic run in fifty ended in another state."}, "notes": ["A learned potential took the relaxation's first steps, and DFT finished it. No distortion of lower symmetry was looked for, except any that an order of spins or orbitals brings, so the crystal may be unstable against one.", "The values with spin–orbit coupling rest on a further run, with no atom moved and the spins started along c. All the others leave it out. In our tests on six compounds, our DFT code and VASP differed by 0.01 eV per atom on average in the coupling's effect on the formation energy.", "The hull is built from a list of measured and predicted phases of these elements, in the same method. Most of those were relaxed by a learned potential and then loosely by DFT, which in a few left the potential's cell as it was.", "In our tests the cohesive energies of 22 transition metals missed by 0.4 eV per atom on average, and a compound carries its elements' errors in proportion.", "The states at the Fermi level are averaged over about 0.1 eV.", "A label such as Pt1 counts that element's sites, in the structure's order.", "The formation energy is relative to bcc V, bcc Mo and fcc Pt.", "Our list of phases has no other structure of this formula, so none was compared."], "caution": "Some of these results are doubtful; see the notes after them.", "values": {"formation_energy_eV_per_atom": -0.501, "energy_above_hull_meV_per_atom": 0, "cohesive_energy_eV_per_atom": 6.01, "band_gap_eV": 0.0, "states_at_fermi_level_per_eV_per_atom": 0.5, "unenhanced_sommerfeld_coefficient_mJ_per_K2_per_mol_of_atoms": 1.18, "density_g_per_cm3": 17.28, "volume_Å3_per_atom": 14.85, "magnetic_order": "antiferromagnetic", "kind_of_order_is_decided_in_this_method": true, "net_moment_μB_per_formula_unit": 0.0, "formation_energy_with_spin_orbit_eV_per_atom": -0.486, "band_gap_with_spin_orbit_eV": 0.0, "states_at_fermi_level_with_spin_orbit_per_eV_per_atom": 0.51, "dimensions_of_bonding": 3, "is_polar": false, "nearest_neighbours_Å": {"Pt–Pt": 2.68, "V–Pt": 2.74, "Mo–Mo": 2.75}, "neighbours": {"V": "10 Pt (8 at 2.74 and 2 at 2.79 Å) and 2 V at 2.75 Å [cuboctahedron]", "Mo": "2 Mo at 2.75 Å and 10 Pt (8 at 2.75 and 2 at 2.82 Å) [cuboctahedron]", "Pt1": "7 Pt (1 at 2.74, 2 at 2.75 and 4 at 2.79 Å), 4 Mo at 2.75 Å and 1 V at 2.79 Å [cuboctahedron]", "Pt2": "7 Pt (1 at 2.68, 2 at 2.75 and 4 at 2.79 Å), 4 V at 2.74 Å and 1 Mo at 2.82 Å [cuboctahedron]"}, "lowest_mixture_of_other_formulas": [{"formula": "MoPt2", "space_group": "Immm", "share_of_atoms": 0.5, "formation_energy_eV_per_atom": -0.387, "structure_is_from": "the Materials Project"}, {"formula": "VPt2", "space_group": "Immm", "share_of_atoms": 0.5, "formation_energy_eV_per_atom": -0.615, "structure_is_from": "the Materials Project"}], "energy_above_that_mixture_meV_per_atom": -1}, "structure": {"cell": {"a": 2.747, "b": 3.898, "c": 8.318}, "sites": [["V", "1a", 0, 0, 0], ["Mo", "1h", 0.5, 0.5, 0.5], ["Pt", "2q", 0, 0, 0.3355], ["Pt", "2t", 0.5, 0.5, 0.1613]], "relaxed_in": "r²SCAN", "before_relaxation": {"source": "a calculated one from the Open Quantum Materials Database", "space_group": "Pmmm", "cell": {"a": 2.749, "b": 3.886, "c": 8.356}, "sites": [["V", "1a", 0, 0, 0], ["Mo", "1h", 0.5, 0.5, 0.5], ["Pt", "2q", 0, 0, 0.3351], ["Pt", "2t", 0.5, 0.5, 0.1594]]}}, "notes_on_the_results": {"notes": ["Only some starts reach its moments, and DFT often gives such a metal moments that the real one lacks, so this one's may not be real."]}, "run_times": {"relaxation_and_ground_state": ["The learned potential PET-OMat, first guess at the structure, which DFT may not use (6 atoms): 10 s on 4 vCPUs (AMD EPYC).", "Our DFT code, r²SCAN single point, 8 runs (6 atoms): from 10 s (512 k-points, light settings) to 23 s (480 k-points, spin-polarised, light settings) on 4 vCPUs (AMD EPYC), summing to 2.1 min.", "Our DFT code, r²SCAN single point, 10 runs (spin-polarised): from 9 s (12 atoms, 256 k-points, light settings) to 26 s (24 atoms, 128 k-points, light settings) on 16 vCPUs (AMD EPYC), summing to 2.5 min.", "Our DFT code, r²SCAN relaxation, 9 runs: from 11 s (6 atoms, 936 k-points, 4 steps) to 27 s (12 atoms, 495 k-points, spin-polarised, 3 steps) on 16 vCPUs (AMD EPYC), summing to 2.5 min.", "Our DFT code, r²SCAN single point with band energies (12 atoms, 495 k-points, bands at 206 k-points, spin-polarised): 43 s on 16 vCPUs (AMD EPYC).", "Our DFT code, r²SCAN single point with density of states (12 atoms, 96 k-points, 768-point k-mesh for the density of states, spin-polarised): 22 s on 16 vCPUs (AMD EPYC).", "Our DFT code, r²SCAN+SOC single point with density of states (12 atoms, 96 k-points, 768-point k-mesh for the density of states): 44 s on 16 vCPUs (AMD EPYC).", "Together these used 2.0 vCPU-hours."]}}